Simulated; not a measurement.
{"material": "Nb₃Pb on InGaP₂(001)", "family": "metallic compounds on III–V and II–VI semiconductors", "design": {"semiconductor": "InGaP2", "face": "(001)", "contact": "Nb3Pb"}, "name": "Nb₃Pb on InGaP₂(001)", "semiconductor": "InGaP2", "semiconductor_face": "(001)", "contact": "Nb3Pb", "contact_structure": "relaxed from COD 1523834", "contact_space_group": "Pm-3n", "spin": "none, so any magnetic order is left out", "terminating_element": null, "segregated_element": null, "method": "Periodic cells of alternating semiconductor and contact, each with two interfaces and its own orientation of the contact, which takes the strain. The learned potential PET-MAD chose each cell's endings and arrangement. Our DFT code then relaxed all but the semiconductor's middle in r²SCAN (PAW, 480 eV). A barrier joins r²SCAN's Fermi level to the bulk's HSE06 band edges through the electrostatic potential in that middle, with spin–orbit coupling in the valence edge. It and the interface energy are means of the cell's two interfaces. The interface energy is against the bulk semiconductor and the strained contact, whose strain energy is the learned potential's, at the chemical potentials given, which are in the middle of any range that is left free, and against the pure element for any added atoms. That with no reservoir has each cell at the potentials that favour it least, of those that the two crystals allow with the difference between the two mixed elements held as given. A relaxation has settled once its forces are under 0.12 eV/Å and the next step promises under 0.03 eV, or once they are under 0.35 eV/Å and two steps have gained under 0.03 eV.", "check_against_measurements": {"summary": "This method failed its comparison with measurements on such contacts. Against 47 published barriers of cleanly laid contacts on III–V crystals, nearly all pure metals and two on an antimony-covered face, it was 0.30 eV off (root mean square), and 0.19 eV too low on average. The difference between two contacts on one crystal was 0.22 eV off, which is worse than the 0.17 eV of predicting none, though the difference between two semiconductors under one metal did beat that. These compounds, the ordered alloys and interface energies are unchecked. So these values are this method's, and aren't known to be a real contact's.", "properties": {}}, "notes": ["every interface is clean and at 0 K; the search lets the outer 3 to 4 Å of each crystal mix, which for a reactive metal can take up most or all of the contact, as that may be only 11 Å thick", "the search is short and can miss the lowest arrangement, and the barriers have no image lowering or band bending", "the k-mesh is shifted to leave out the zone's centre, so states at a band's very edge aren't sampled; a negative barrier means that the Fermi level lies in the band, and its size is rough", "VASP supplied the band edges' small steps from the k-mesh to the true extrema, and the spin–orbit shift", "the two mixed elements' chemical potentials differ as the energies of formation of InP and GaP do, or as nearly as the contact allows", "InGaP₂ is an ordered crystal, which stands for the alloy with equal parts"], "caution": "Some of these results are doubtful; see the notes after them.", "electron_barrier_eV": 0.88, "hole_barrier_eV": 0.86, "hse06_band_gap_eV": 1.73, "interface_energy_J_per_m2": -0.12, "interface_energy_with_no_reservoir_J_per_m2": 0.07, "values_are": "means over the cells", "cells_without_a_result": 0, "barrier_standard_error_eV": 0.17, "barrier_standard_error_is": "from these cells' scatter", "chemical_potentials_against_the_elements_eV": {"In": -0.35, "Ga": -0.64, "P": -0.35, "Nb": 0.03, "Pb": 0.03}, "cells": [{"contact_face": "(100)", "contact_strains_percent": [5.8, 5.8], "area_angstrom2": 64.1, "formula": "Ga16In16Nb32P37Pb8", "electron_barrier_eV": 1.05, "hole_barrier_eV": 0.69, "interface_energy_J_per_m2": -0.26, "rough_electron_barriers_at_the_semiconductors_upper_and_lower_faces_from_the_field_in_its_middle_eV": [0.73, 1.37], "k_mesh": [4, 4, 1], "largest_force_eV_per_angstrom": 0.085, "relaxation_settled": true, "thickest_mixed_layer_angstrom": 1.6, "contact_atoms": 40, "contact_atoms_over_3.6_angstrom_from_the_semiconductors": 16, "structure_from_the_learned_potential": {"lattice_angstrom": [[8.004, 0.0, 0.0], [0.0, 8.004, 0.0], [4.02, -3.078, 36.641]], "species": ["Nb", "Pb", "Pb", "Nb", "Nb", "Nb", "P", "Nb", "Nb", "P", "P", "Nb", "Nb", "Nb", "Nb", "P", "P", "In", "In", "In", "In", "P", "P", "P", "P", "Ga", "Ga", "Ga", "Ga", "P", "P", "P", "P", "In", "In", "In", "In", "P", "P", "P", "P", "Ga", "Ga", "Ga", "Ga", "P", "P", "P", "P", "In", "In", "In", "In", "P", "P", "P", "P", "Ga", "Ga", "Ga", "Ga", "P", "P", "P", "P", "In", "In", "In", "In", "P", "P", "P", "P", "Ga", "Ga", "Ga", "Ga", "Nb", "Nb", "P", "P", "Nb", "P", "Nb", "P", "Pb", "Nb", "Nb", "Nb", "Nb", "Pb", "Nb", "Nb", "Pb", "Pb", "Nb", "Nb", "Nb", "Nb", "Nb", "Nb", "Nb", "Nb", "Nb", "Nb", "Pb", "Pb", "Nb", "Nb"], "cartesian_positions_angstrom": [[7.196, 3.562, -14.927], [4.268, 4.629, -14.93], [0.236, 0.511, -14.882], [3.293, 7.496, -14.873], [5.393, 1.47, -14.861], [1.17, 5.557, -14.651], [3.162, 1.792, -13.797], [6.348, 6.565, -13.249], [1.657, 3.345, -12.864], [4.579, 0.278, -12.666], [7.482, 4.37, -12.579], [7.013, 1.77, -12.487], [3.424, 6.026, -12.447], [1.698, 0.123, -12.356], [5.042, 3.648, -12.315], [7.442, 7.687, -11.283], [2.945, 4.091, -10.946], [5.96, 5.65, -10.101], [1.933, 1.793, -9.968], [1.974, 6.421, -9.868], [5.902, 2.195, -9.798], [7.959, 5.927, -8.399], [4.046, 6.1, -8.346], [7.98, 2.012, -8.317], [3.911, 1.983, -8.278], [-0.037, -0.036, -7.07], [0.028, 3.994, -7.008], [4.03, 8.017, -6.971], [3.987, 4.056, -7.063], [6.026, 0.0, -5.689], [5.998, 4.008, -5.726], [1.976, 7.991, -5.726], [2.021, 4.009, -5.705], [6.003, 6.003, -4.164], [6.003, 2.001, -4.164], [2.001, 6.003, -4.164], [2.001, 2.001, -4.164], [8.004, 6.003, -2.616], [0.0, 2.001, -2.616], [4.002, 6.003, -2.616], [4.002, 2.001, -2.616], [0.0, 0.0, -1.308], [0.0, 4.002, -1.308], [4.002, 8.004, -1.308], [4.002, 4.002, -1.308], [6.003, 0.0, 0.0], [6.003, 4.002, 0.0], [2.001, 8.004, 0.0], [2.001, 4.002, 0.0], [6.003, 6.003, 1.549], [6.003, 2.001, 1.549], [2.001, 6.003, 1.549], [2.001, 2.001, 1.549], [8.004, 6.003, 3.098], [0.0, 2.001, 3.098], [4.002, 6.003, 3.098], [4.002, 2.001, 3.098], [0.0, 0.0, 4.406], [0.0, 4.002, 4.406], [4.002, 8.004, 4.406], [4.002, 4.002, 4.406], [6.009, -0.006, 5.724], [6.003, 4.05, 5.687], [1.993, 7.922, 5.713], [2.004, 4.06, 5.739], [2.024, 1.977, 7.14], [5.993, 2.061, 7.201], [6.021, 6.003, 7.31], [2.004, 6.012, 7.434], [0.034, 1.972, 8.668], [3.983, 1.802, 8.696], [4.063, 5.879, 8.913], [7.949, 5.931, 9.006], [7.539, 0.061, 9.934], [4.625, 7.985, 10.032], [0.291, 3.542, 10.392], [3.794, 2.772, 10.825], [4.16, 5.467, 11.363], [7.441, 5.72, 11.667], [5.983, 3.561, 11.738], [1.918, 6.361, 11.97], [6.256, 0.854, 12.069], [0.64, 1.662, 12.081], [1.976, 3.776, 12.558], [5.504, 6.7, 12.992], [3.953, 1.542, 13.83], [1.098, 0.255, 13.992], [5.189, 4.452, 14.088], [7.246, 2.615, 14.016], [3.204, 6.39, 14.157], [0.222, 5.407, 14.376], [6.212, 7.67, 15.17], [2.37, 3.569, 15.351], [4.344, 5.534, 16.702], [0.297, 1.512, 16.567], [1.373, 6.595, 16.719], [5.3, 2.468, 16.541], [7.188, 4.38, 16.812], [3.268, 0.488, 16.591], [6.283, 7.566, 17.942], [2.283, 3.504, 17.951], [7.238, 2.52, 19.181], [3.274, 6.595, 19.226], [5.337, 4.456, 19.234], [1.331, 0.489, 19.162], [0.268, 5.561, 19.239], [4.318, 1.543, 19.214], [6.2, 7.566, 20.619], [2.287, 3.51, 20.488]]}, "structure_relaxed_in_r2scan": {"lattice_angstrom": [[8.004, 0.0, 0.0], [0.0, 8.004, 0.0], [4.109, -2.932, 36.669]], "species": ["Nb", "Pb", "Pb", "Nb", "Nb", "Nb", "P", "Nb", "Nb", "P", "P", "Nb", "Nb", "Nb", "Nb", "P", "P", "In", "In", "In", "In", "P", "P", "P", "P", "Ga", "Ga", "Ga", "Ga", "P", "P", "P", "P", "In", "In", "In", "In", "P", "P", "P", "P", "Ga", "Ga", "Ga", "Ga", "P", "P", "P", "P", "In", "In", "In", "In", "P", "P", "P", "P", "Ga", "Ga", "Ga", "Ga", "P", "P", "P", "P", "In", "In", "In", "In", "P", "P", "P", "P", "Ga", "Ga", "Ga", "Ga", "Nb", "Nb", "P", "P", "Nb", "P", "Nb", "P", "Pb", "Nb", "Nb", "Nb", "Nb", "Pb", "Nb", "Nb", "Pb", "Pb", "Nb", "Nb", "Nb", "Nb", "Nb", "Nb", "Nb", "Nb", "Nb", "Nb", "Pb", "Pb", "Nb", "Nb"], "cartesian_positions_angstrom": [[7.099, 3.515, -14.963], [4.13, 4.557, -14.898], [0.104, 0.445, -14.934], [3.229, 7.415, -14.919], [5.274, 1.516, -14.881], [1.11, 5.562, -14.621], [3.015, 1.607, -13.876], [6.408, 6.556, -13.244], [1.779, 3.355, -12.899], [4.629, 0.27, -12.694], [7.614, 4.391, -12.681], [7.107, 1.849, -12.516], [3.412, 6.031, -12.414], [1.571, 0.086, -12.378], [5.224, 3.825, -12.259], [7.378, 7.752, -11.23], [3.058, 4.06, -10.94], [6.001, 5.708, -10.019], [1.924, 1.811, -10.012], [1.963, 6.404, -9.876], [5.955, 2.26, -9.835], [7.992, 5.917, -8.359], [4.035, 6.107, -8.35], [8.002, 2.006, -8.319], [3.941, 1.965, -8.342], [-0.023, -0.034, -7.06], [0.036, 3.973, -6.99], [4.038, 8.028, -6.98], [3.987, 4.034, -7.088], [6.028, 0.004, -5.69], [5.994, 4.004, -5.73], [1.99, 7.996, -5.722], [2.031, 4.005, -5.704], [6.003, 6.003, -4.164], [6.003, 2.001, -4.164], [2.001, 6.003, -4.164], [2.001, 2.001, -4.164], [8.004, 6.003, -2.616], [0.0, 2.001, -2.616], [4.002, 6.003, -2.616], [4.002, 2.001, -2.616], [0.0, 0.0, -1.308], [0.0, 4.002, -1.308], [4.002, 8.004, -1.308], [4.002, 4.002, -1.308], [6.003, 0.0, 0.0], [6.003, 4.002, 0.0], [2.001, 8.004, 0.0], [2.001, 4.002, 0.0], [6.003, 6.003, 1.549], [6.003, 2.001, 1.549], [2.001, 6.003, 1.549], [2.001, 2.001, 1.549], [8.004, 6.003, 3.098], [0.0, 2.001, 3.098], [4.002, 6.003, 3.098], [4.002, 2.001, 3.098], [0.0, 0.0, 4.406], [0.0, 4.002, 4.406], [4.002, 8.004, 4.406], [4.002, 4.002, 4.406], [6.01, -0.015, 5.737], [6.006, 4.023, 5.694], [1.991, 7.919, 5.724], [2.0, 4.062, 5.74], [2.019, 1.976, 7.135], [6.02, 2.044, 7.224], [6.019, 5.972, 7.3], [1.999, 6.002, 7.438], [0.054, 1.91, 8.71], [3.979, 1.858, 8.69], [4.067, 5.906, 8.916], [7.938, 5.841, 8.99], [7.55, -0.037, 9.951], [4.625, 8.004, 9.966], [0.255, 3.537, 10.403], [3.811, 2.669, 10.885], [4.104, 5.382, 11.374], [7.371, 5.708, 11.744], [5.96, 3.539, 11.742], [1.867, 6.354, 12.012], [6.237, 0.841, 12.045], [0.6, 1.683, 12.152], [1.992, 3.786, 12.595], [5.406, 6.732, 12.965], [3.912, 1.542, 13.926], [1.047, 0.252, 14.04], [5.094, 4.45, 14.085], [7.182, 2.64, 14.069], [3.142, 6.411, 14.186], [0.178, 5.394, 14.41], [6.227, 7.665, 15.123], [2.36, 3.647, 15.345], [4.347, 5.524, 16.72], [0.313, 1.515, 16.61], [1.438, 6.638, 16.666], [5.334, 2.499, 16.504], [7.196, 4.376, 16.858], [3.312, 0.496, 16.691], [6.254, 7.58, 17.936], [2.239, 3.537, 17.969], [7.322, 2.666, 19.169], [3.287, 6.726, 19.184], [5.437, 4.59, 19.252], [1.389, 0.581, 19.241], [0.339, 5.665, 19.22], [4.4, 1.682, 19.25], [6.213, 7.584, 20.625], [2.253, 3.597, 20.527]]}}, {"contact_face": "(210)", "contact_strains_percent": [5.8, -5.4], "area_angstrom2": 64.1, "formula": "Ga16In16Nb37P35Pb10", "electron_barrier_eV": 0.71, "hole_barrier_eV": 1.03, "interface_energy_J_per_m2": 0.03, "rough_electron_barriers_at_the_semiconductors_upper_and_lower_faces_from_the_field_in_its_middle_eV": [0.64, 0.78], "k_mesh": [6, 2, 1], "largest_force_eV_per_angstrom": 0.09, "relaxation_settled": true, "thickest_mixed_layer_angstrom": 2.4, "contact_atoms": 47, "contact_atoms_over_3.6_angstrom_from_the_semiconductors": 24, "structure_from_the_learned_potential": {"lattice_angstrom": [[4.002, 4.002, 0.0], [-8.004, 8.004, 0.0], [4.176, -2.959, 37.493]], "species": ["Nb", "Pb", "Nb", "Nb", "Nb", "Nb", "Nb", "Pb", "Nb", "P", "Nb", "Nb", "Nb", "Nb", "Nb", "P", "P", "Nb", "P", "In", "In", "In", "In", "P", "P", "P", "P", "Ga", "Ga", "Ga", "Ga", "P", "P", "P", "P", "In", "In", "In", "In", "P", "P", "P", "P", "Ga", "Ga", "Ga", "Ga", "P", "P", "P", "P", "In", "In", "In", "In", "P", "P", "P", "P", "Ga", "Ga", "Ga", "Ga", "P", "P", "P", "P", "In", "In", "In", "In", "P", "P", "P", "P", "Ga", "Ga", "Ga", "Ga", "Nb", "P", "Pb", "P", "Nb", "Nb", "Nb", "Nb", "P", "Nb", "Pb", "Nb", "Nb", "Pb", "Nb", "Nb", "Nb", "Nb", "Pb", "Nb", "Nb", "Nb", "Pb", "Nb", "Nb", "Nb", "Pb", "Nb", "Nb", "Nb", "Pb", "Nb", "Nb", "Nb", "Pb"], "cartesian_positions_angstrom": [[-5.174, 6.577, -15.918], [-2.448, 7.855, -15.241], [-0.359, 5.865, -15.169], [2.522, 5.035, -14.988], [0.666, 3.006, -14.994], [-4.568, 9.89, -14.765], [-3.587, 5.022, -14.638], [-6.841, 8.165, -14.275], [-1.897, 3.26, -13.104], [0.504, 4.747, -13.055], [-4.254, 7.42, -12.91], [-2.298, 9.568, -12.854], [-1.266, 6.711, -12.703], [2.868, 3.918, -12.382], [0.674, 2.195, -12.324], [-3.828, 4.872, -12.235], [-6.497, 7.797, -11.401], [-4.496, 9.5, -11.102], [-2.682, 7.822, -11.002], [-1.833, 2.17, -10.181], [-1.852, 5.391, -10.055], [1.706, 3.202, -9.695], [-5.926, 6.034, -9.576], [0.108, 5.957, -8.438], [-4.188, 9.987, -8.405], [-3.805, 5.917, -8.338], [-0.075, 2.121, -8.275], [-0.003, 7.926, -7.055], [-3.996, 7.987, -7.048], [0.016, 0.041, -7.069], [-0.007, 4.071, -6.948], [-1.999, 8.001, -5.741], [-5.999, 7.984, -5.744], [2.031, 4.012, -5.708], [-2.028, 4.012, -5.696], [-2.001, 6.003, -4.164], [-6.003, 6.003, -4.164], [2.001, 2.001, -4.164], [2.001, 6.003, -4.164], [0.0, 6.003, -2.616], [-4.002, 6.003, -2.616], [-4.002, 10.005, -2.616], [0.0, 2.001, -2.616], [0.0, 8.004, -1.308], [-4.002, 8.004, -1.308], [0.0, 0.0, -1.308], [0.0, 4.002, -1.308], [-2.001, 8.004, 0.0], [-6.003, 8.004, 0.0], [2.001, 4.002, 0.0], [-2.001, 4.002, 0.0], [-2.001, 6.003, 1.549], [-6.003, 6.003, 1.549], [2.001, 2.001, 1.549], [2.001, 6.003, 1.549], [0.0, 6.003, 3.098], [-4.002, 6.003, 3.098], [-4.002, 10.005, 3.098], [0.0, 2.001, 3.098], [0.0, 8.004, 4.406], [-4.002, 8.004, 4.406], [0.0, 0.0, 4.406], [0.0, 4.002, 4.406], [-2.016, 8.04, 5.726], [-5.974, 8.005, 5.732], [2.023, 4.0, 5.705], [-2.032, 3.968, 5.709], [-2.074, 6.001, 7.203], [-5.926, 10.019, 7.268], [1.93, 5.973, 7.285], [-5.992, 6.03, 7.303], [0.027, 2.044, 8.734], [-0.145, 5.851, 8.756], [-3.926, 9.964, 8.959], [-3.984, 5.781, 9.007], [3.877, 4.073, 9.986], [-0.347, 3.876, 10.19], [0.132, 7.661, 10.285], [-3.256, 7.393, 10.648], [-5.923, 5.936, 10.812], [1.848, 4.833, 11.092], [-5.722, 8.972, 11.328], [-2.452, 5.537, 12.162], [-2.12, 2.955, 12.462], [-1.182, 7.812, 12.605], [-0.032, 4.824, 12.745], [3.259, 3.499, 12.706], [-2.896, 9.763, 13.164], [-4.462, 6.865, 13.252], [0.512, 2.11, 13.717], [-2.653, 5.369, 14.588], [-4.795, 9.586, 15.015], [0.206, 6.611, 15.057], [2.178, 4.462, 14.962], [-6.829, 7.556, 15.084], [-1.879, 8.594, 15.132], [-1.006, 3.792, 15.659], [-4.24, 6.99, 16.312], [0.608, 2.116, 16.799], [-2.561, 9.314, 17.521], [-3.664, 4.344, 17.529], [-4.634, 11.345, 17.45], [-1.607, 6.388, 17.537], [1.323, 5.375, 17.492], [-5.865, 8.583, 18.109], [-1.017, 3.705, 18.623], [-4.192, 6.952, 19.295], [0.576, 6.096, 19.877], [-0.434, 1.106, 19.882], [-1.383, 8.179, 20.063], [1.585, 3.142, 19.866], [-3.451, 10.213, 19.935], [-2.605, 5.388, 20.37], [-5.776, 8.562, 21.112]]}, "structure_relaxed_in_r2scan": {"lattice_angstrom": [[4.002, 4.002, 0.0], [-8.004, 8.004, 0.0], [4.172, -2.932, 37.556]], "species": ["Nb", "Pb", "Nb", "Nb", "Nb", "Nb", "Nb", "Pb", "Nb", "P", "Nb", "Nb", "Nb", "Nb", "Nb", "P", "P", "Nb", "P", "In", "In", "In", "In", "P", "P", "P", "P", "Ga", "Ga", "Ga", "Ga", "P", "P", "P", "P", "In", "In", "In", "In", "P", "P", "P", "P", "Ga", "Ga", "Ga", "Ga", "P", "P", "P", "P", "In", "In", "In", "In", "P", "P", "P", "P", "Ga", "Ga", "Ga", "Ga", "P", "P", "P", "P", "In", "In", "In", "In", "P", "P", "P", "P", "Ga", "Ga", "Ga", "Ga", "Nb", "P", "Pb", "P", "Nb", "Nb", "Nb", "Nb", "P", "Nb", "Pb", "Nb", "Nb", "Pb", "Nb", "Nb", "Nb", "Nb", "Pb", "Nb", "Nb", "Nb", "Pb", "Nb", "Nb", "Nb", "Pb", "Nb", "Nb", "Nb", "Pb", "Nb", "Nb", "Nb", "Pb"], "cartesian_positions_angstrom": [[-5.202, 6.529, -15.939], [-2.488, 7.823, -15.303], [-0.389, 5.869, -15.232], [2.532, 4.973, -15.092], [0.661, 2.987, -15.087], [-4.589, 9.839, -14.828], [-3.619, 4.988, -14.666], [-6.884, 8.121, -14.318], [-2.023, 3.087, -13.168], [0.469, 4.718, -13.128], [-4.262, 7.406, -12.957], [-2.256, 9.516, -12.937], [-1.23, 6.657, -12.745], [2.826, 3.995, -12.361], [0.743, 2.158, -12.367], [-3.784, 4.81, -12.242], [-6.529, 7.766, -11.451], [-4.517, 9.545, -11.152], [-2.691, 7.798, -11.042], [-1.808, 2.213, -10.163], [-1.856, 5.355, -10.005], [1.684, 3.192, -9.72], [-5.928, 6.017, -9.625], [0.131, 5.963, -8.423], [-4.186, 9.98, -8.42], [-3.834, 5.913, -8.337], [-0.06, 2.112, -8.25], [-0.013, 7.923, -7.044], [-3.999, 7.977, -7.057], [0.025, 0.022, -7.067], [-0.01, 4.072, -6.949], [-2.009, 8.001, -5.732], [-5.996, 7.984, -5.737], [2.035, 4.01, -5.706], [-2.031, 4.016, -5.688], [-2.001, 6.003, -4.164], [-6.003, 6.003, -4.164], [2.001, 2.001, -4.164], [2.001, 6.003, -4.164], [0.0, 6.003, -2.616], [-4.002, 6.003, -2.616], [-4.002, 10.005, -2.616], [0.0, 2.001, -2.616], [0.0, 8.004, -1.308], [-4.002, 8.004, -1.308], [0.0, 0.0, -1.308], [0.0, 4.002, -1.308], [-2.001, 8.004, 0.0], [-6.003, 8.004, 0.0], [2.001, 4.002, 0.0], [-2.001, 4.002, 0.0], [-2.001, 6.003, 1.549], [-6.003, 6.003, 1.549], [2.001, 2.001, 1.549], [2.001, 6.003, 1.549], [0.0, 6.003, 3.098], [-4.002, 6.003, 3.098], [-4.002, 10.005, 3.098], [0.0, 2.001, 3.098], [0.0, 8.004, 4.406], [-4.002, 8.004, 4.406], [0.0, 0.0, 4.406], [0.0, 4.002, 4.406], [-2.014, 8.04, 5.725], [-5.975, 8.005, 5.739], [2.02, 4.012, 5.699], [-2.026, 3.982, 5.702], [-2.046, 6.008, 7.209], [-5.904, 10.034, 7.256], [1.924, 5.986, 7.277], [-5.988, 6.023, 7.329], [0.04, 2.039, 8.698], [-0.125, 5.85, 8.778], [-3.951, 9.974, 8.966], [-3.96, 5.781, 8.981], [3.92, 4.087, 9.972], [-0.297, 3.837, 10.18], [0.101, 7.678, 10.289], [-3.274, 7.362, 10.634], [-5.921, 5.898, 10.863], [1.883, 4.863, 11.075], [-5.72, 9.013, 11.479], [-2.451, 5.536, 12.16], [-2.085, 2.969, 12.531], [-1.316, 7.845, 12.567], [-0.064, 4.875, 12.683], [3.284, 3.564, 12.659], [-2.888, 9.843, 13.213], [-4.452, 6.866, 13.169], [0.489, 2.151, 13.755], [-2.745, 5.39, 14.562], [-4.845, 9.616, 15.038], [0.169, 6.612, 15.046], [2.17, 4.488, 14.948], [-6.896, 7.605, 15.091], [-1.932, 8.571, 15.134], [-1.043, 3.827, 15.645], [-4.308, 7.005, 16.322], [0.588, 2.157, 16.79], [-2.598, 9.33, 17.492], [-3.7, 4.337, 17.523], [-4.67, 11.375, 17.472], [-1.64, 6.397, 17.524], [1.272, 5.38, 17.489], [-5.917, 8.611, 18.107], [-1.059, 3.698, 18.634], [-4.211, 6.951, 19.304], [0.544, 6.078, 19.859], [-0.456, 1.11, 19.91], [-1.4, 8.191, 20.042], [1.552, 3.137, 19.885], [-3.487, 10.228, 19.937], [-2.591, 5.419, 20.409], [-5.791, 8.556, 21.127]]}}], "notes_on_the_results": {"notes": ["in cells 1 and 2 the two interfaces together are rich in the semiconductor's anions, as the search could choose among a face's endings and add atoms; a real contact with fewer to draw on could have another barrier", "in all of its cells the two crystals have mixed, so the interface isn't abrupt: the barrier there is that of the mixed layer found, and not of the contact's own crystal and face, and the interface energy includes the heat of that reaction, as far as this thin cell and short search let it go", "the search could add or remove atoms at the chemical potentials given, as if from a reservoir, and the interface energy includes what that gained; had the two crystals been their only source, with pure elements left over or the alloy's proportions shifted, the same cells would give 0.07 J/m², or less if those elements reacted in turn", "along (001) this ordered alloy is a stack of pure planes, and the search tried only three of each face's four endings, so which parent compound's layer meets the contact, and a surplus of up to a plane, may come from that limit or from only a slight preference"]}, "run_times": ["structure search with the learned potential PET-MAD, 2 runs (109 to 114 atoms): 592 to 872 s each on 16 vCPUs (AMD EPYC).", "r²SCAN relaxation in our DFT code, 2 runs (109 to 114 atoms): 101 to 274 s each on 16 vCPUs (AMD EPYC, Intel Xeon).", "r²SCAN single point in our DFT code (109 atoms): 559 s on 16 vCPUs (AMD EPYC).", "r²SCAN single point in our DFT code (114 atoms): 78 s on 16 vCPUs (AMD EPYC)."]}